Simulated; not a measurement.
{"step": "Mo(NH2)I3* + H* → Mo(NH2)I2* + HI*", "face": "β-Mo₂N(001)", "about": "Part of a network of reactions for the thermal atomic layer deposition of Mo2N on itself. The slab was cut from the crystal at rev-vdW-DF2's lattice (a = 4.244, c = 7.987 Å), and is 10.3 Å thick, with its lowest 67% of atoms held and Mo and N outermost. In rev-vdW-DF2 it had the lowest surface energy of 12 endings with the film's own formula, of 8 low-index faces that aren't polar, each in its smallest cell. In rev-vdW-DF2's tests of this slab with Cl, CO and an adatom, a finer k-mesh than the energies' moved an energy of adsorption by up to 0.03 eV (1.3%), a wider cell (where the site was the same) by 0.01 eV (0.4%), and more held layers by 0.01 eV (0.6%), where the percentages are of those energies' mean size. In rev-vdW-DF2 3.5% of the bulk crystal's phonon modes are imaginary, down to 125i cm⁻¹, so it may distort, though this slab didn't. By that functional's static energies this ending would take up more N wherever the film is stable, so a lone fragment here binds to a face that would probably be partly covered. Vibrations are taken on a rigid slab, so by the reduced mass the stretch of a bond to one of its N, other than H's, can be a quarter or more too low. The film is taken to be this form of the crystal, though it may grow in another, or be amorphous.", "method": "Plane-wave PAW DFT in our DFT code. rev-vdW-DF2 made the structures and vibrations, from starts that learned potentials proposed, and r²SCAN+rVV10, optB88-vdW and RPBE are single points on those structures. optB88-vdW is close kin to rev-vdW-DF2, so their agreement shows little, and RPBE has no dispersion, so it binds large fragments too weakly. A star marks what is adsorbed. Each fragment is alone in its cell on a clean face, where a film that grows is crowded and rough. Energies are electronic, with no zero-point energy unless they say so. The slab is Mo72N36, with its lowest 72 atoms held, in a cell of 1.08 nm² by 25 Å, with a dipole correction. Its k-mesh is 2×2 shifted for structures and 3×3 shifted for energies, which are extrapolated from a Gaussian smearing of 0.2 eV. Each energy had a search for lower electronic states. rev-vdW-DF2's also tested for a magnet, and the other methods have spin only where it found one. Reactants and products are each at their lowest found, and apart, from runs that aren't among those timed here.", "search": "The learned potential PET-MAD began 36 scans and 80 guesses with the bonds half made, and refined the lowest.", "known_errors": ["Against 9 binding energies of H, O and small molecules on Ru, Rh and Ir, derived from measurements, the mean absolute error was 0.33 eV (29% of the mean size) in rev-vdW-DF2, 0.49 (43%) in r²SCAN+rVV10, 0.33 (29%) in optB88-vdW and 0.29 (25%) in RPBE. In rev-vdW-DF2, all of them were too strong. RPBE's error is mostly that of NH₃ and two alkanes, which it binds too weakly or not at all. In rev-vdW-DF2, 7 differences between them of over 0.2 eV (0.61 on average) were 25% off, and 100% had the right sign. So rev-vdW-DF2 missed our pass mark (0.2 eV and 25%, with differences under 50% off and 85% right in sign). Trends between faces are barely tested. No measured case had a halogen, a precursor or a large ligand, or was on Mo or a compound.", "In all 26 whole reactions that were checked against tabulated enthalpies (of metal halides, carbonyls and RuO₄), all four methods put the way from the gaseous precursor to the film too far uphill, by a mean 1.6 to 1.9 eV a molecule (47% to 57% of the mean size). Their spread doesn't show this error, and how it's shared among the steps is unknown.", "A random 162 steps were searched again on PET-MAD alone, about three times as hard and from another seed. In rev-vdW-DF2 its top was over 0.1 eV lower (about 14% of a typical barrier) in 24, and that much higher in 11. Only 10 of the lower ones were converged saddles that lead to the products, and those were at most 0.5 eV lower.", "As a test of the program alone, VASP made r²SCAN+rVV10 single points on the same structures for 1099 steps of smaller fragments without spin. Its barriers differed from our DFT code's by a mean 0.004 eV (0.6% of their mean size), and by at most 0.03."], "outcome": "Its barrier is unknown, which doesn't show that the step is slow. The search with the potential found no path from these reactants to these products.", "reaction_energy_eV": {"rev-vdW-DF2": 1.89, "r²SCAN+rVV10": 2.03, "optB88-vdW": 1.85, "RPBE": 1.65, "range": "0.38 eV, 20% of their mean size (0.18 eV without RPBE)", "signs": "agree"}, "doubts": ["Some of these results are doubtful; see the notes after them."], "notes_on_the_results": {"doubts": ["Mo(NH2)I3* had the program's warning on its electronic state: density in vacuum.", "Mo(NH2)I2* had the program's warning on its electronic state: density in vacuum."]}, "run_times": ["a search for a fragment's poses with the learned potential PET-MAD (115 atoms): 821 s on 16 vCPUs (AMD EPYC).", "a search for a step's saddles with the learned potential PET-MAD (116 atoms): 2,664 s on 16 vCPUs (Intel Xeon)."]}